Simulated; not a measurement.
{"formula": "CrF3·2H2O", "space_group": "P2_1/c", "property": "orbital make-up of the electronic states", "method": {"name": "r²SCAN+U+rVV10 (U = 1 eV on Cr), with Löwdin's projections of the states", "program": "our DFT code", "known_error": "In our tests on eleven compounds of Cr to Ni, VASP's U, which acts on other orbitals than our DFT code's, gave the d states 1 to 9 points more of the valence edge, in one made the lowest empty state another band's, and moved the d states' centre up by up to 0.4 eV and the anion's p down by up to 0.6 in the five where those were compared, while another choice of orbitals often changes a share by 10 to 60% of itself."}, "notes": ["Our DFT code projects the states on free atoms' orbitals, made orthogonal by Löwdin's method, and our own script averages over energy, so counts and shares are approximate.", "A shell's centre is the mean energy of the middle 80% of its filled states, over all its element's atoms, and its marks are the means around their 10% and 90% points. Its count includes its share of the bonds, so a formally empty shell has one too.", "What a shell has below the lowest energy that is counted, as in the 2s bands of N, O and F, is left out, so its count can be short.", "Energies are from the valence-band top, and states are counted down to −12 eV. A shell may have gaps between its marks, so its centre is a mean and needn't be a level. Weight in a distant band can pull a mark far out, and the centre too.", "The U lowers the filled states of the shell that it acts on and raises the empty ones, so these figures depend on its size.", "The shares of the highest filled and the lowest empty state are means over any states that are degenerate with them. Those within 0.3 eV can differ, since a flatter band nearby can outweigh that state.", "The rest of the states lies in shells that aren't named, such as most elements' outer s, or in no orbital, as between the atoms. Most metals' empty p shells aren't projected on, so their neighbours' counts and shares take in part of that weight.", "The remaining notes are on the crystal's structure and ground state.", "In our tests on five chlorides and bromides, the gap in r²SCAN with a U was up to 1.5 eV too narrow. We have tested no fluoride, whose gap may be several eV too narrow.", "r²SCAN+U+rVV10 can choose the wrong magnetic order, or give one to a crystal that really has none."], "values": {"filled_shells": {"Cr 3d": {"electrons_per_atom": 3.9, "centre_eV": -1.95, "lower_mark_eV": -5.4, "upper_mark_eV": -0.1}, "O 2p": {"electrons_per_atom": 5.0, "centre_eV": -4.4, "lower_mark_eV": -7.8, "upper_mark_eV": -1.7}, "H 1s": {"electrons_per_atom": 0.3, "centre_eV": -7.25, "lower_mark_eV": -8.0, "upper_mark_eV": -4.7}, "F 2p": {"electrons_per_atom": 5.6, "centre_eV": -3.54, "lower_mark_eV": -5.5, "upper_mark_eV": -2.1}}, "shares_within_0.3_eV_of_the_valence_band_top_percent": {"Cr 3d": 67, "F 2p": 20, "O 2p": 9, "H 1s": 1, "the rest": 3}, "shares_within_0.3_eV_of_the_conduction_band_bottom_percent": {"Cr 3d": 79, "F 2p": 7, "O 2p": 4, "the rest": 9}, "shares_of_the_highest_filled_state_percent": {"Cr 3d": 65, "F 2p": 19, "O 2p": 14, "the rest": 3}, "shares_of_the_lowest_empty_state_percent": {"Cr 3d": 81, "F 2p": 5, "O 2p": 4, "the rest": 10}}, "structure": {"cell": {"a": 5.312, "b": 9.62, "c": 7.029, "beta": 108.09}, "sites": [["Cr", "2a", 0, 0, 0], ["Cr", "2d", 0.5, 0, 0.5], ["O", "4e", 0.1218, 0.1624, 0.8788], ["O", "4e", 0.2476, 0.6277, 0.0677], ["H", "4e", 0.2249, 0.1454, 0.7858], ["H", "4e", 0.2232, 0.2319, 0.9761], ["H", "4e", 0.2518, 0.6292, 0.2093], ["H", "4e", 0.2571, 0.7251, 0.0257], ["F", "4e", 0.2561, 0.6165, 0.4427], ["F", "4e", 0.2365, 0.0527, 0.2557], ["F", "4e", 0.3903, 0.1497, 0.6303]], "relaxed_in": "r²SCAN+U+rVV10 (U = 1 eV on Cr)", "starting_structure": "a guess, made by putting other elements into another crystal's structure, and relaxing or resizing it with learned potentials"}, "ground_state": {"method": "r²SCAN+U+rVV10", "program": "our DFT code", "energy_above_hull_meV_per_atom": 0, "magnetic_order": "antiferromagnetic"}, "run_times": {"this_property": ["Our DFT code, r²SCAN+U+rVV10 single point with density of states (40 atoms, 60 k-points, 594-point k-mesh for the density of states, spin-polarised): 5.0 min on 16 vCPUs (Intel Xeon)."]}}